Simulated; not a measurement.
{"formula": "Cu7Al", "space_group": "Fm-3m", "property": "plasma frequency and Fermi velocity", "method": {"name": "r²SCAN", "program": "The DFT code and BoltzTraP2 26.3.1", "known_error": "In our tests on 28 metals, its plasma frequencies missed the measured ones by 13% in the median and were mostly too high, most of all in the magnets Fe and FeSn, at 1.7 and 2.6 times the measured."}, "notes": ["BoltzTraP2 interpolated the bands from 511 irreducible k-points. The sums over the Fermi surface are at 300 K, without spin–orbit coupling. The plasma frequency is Drude's, unscreened. All electrons are taken to have one mean free path λ, which isn't calculated. Correlations that make electrons heavier are left out."], "values": {"plasma_frequency_eV": 7.9, "rms_fermi_velocity_1e5_m_per_s": 10.0, "resistivity_times_mean_free_path_1e-16_ohm_m2": 8.2}, "structure": {"cell": {"a": 7.222}, "sites": [["Cu", "4a", 0, 0, 0], ["Cu", "24d", 0, 0.25, 0.25], ["Al", "4b", 0.5, 0.5, 0.5]], "relaxed_in": "r²SCAN", "starting_structure": "a calculated one from the Alexandria database"}, "ground_state": {"method": "r²SCAN", "program": "dft", "energy_above_hull_meV_per_atom": 9, "magnetic_order": "none"}, "notes_on_the_results": {"notes": ["On their own k-mesh, these sums have 0.28 states per eV and atom at the Fermi level."]}, "run_times": {"this_property": ["r²SCAN single point with band energies, 3 runs (8 atoms, 8×8×8 k-mesh): from 7 s (bands at 35 k-points) to 12 s (bands at 195 k-points) on 4 vCPUs (AMD EPYC), summing to 27 s.", "r²SCAN single point with band energies, 4 runs (8 atoms, 8×8×8 k-mesh): from 6 s to 10 s (both of those: bands at 320 k-points) on 16 vCPUs (AMD EPYC), summing to 34 s.", "BoltzTraP2, band interpolation and Boltzmann transport, 4 runs (8 atoms, 4 bands): from 12 s (511 irreducible k-points) to 16 s (84 irreducible k-points) on 4 vCPUs (AMD EPYC), summing to 54 s.", "Together these used 14 vCPU-minutes."]}}